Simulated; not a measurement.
{"formula": "La3Mg3Ru2", "space_group": "C2/m", "property": "optical response and colour of a metal", "method": {"name": "r²SCAN", "program": "dft", "known_error": "In our tests on 21 metals, its reflectance near 633 nm missed the measured one by 4 percentage points in the median, but by 19 to 28 in copper, TiN and AuAl₂, and in an earlier test by 38 in VN."}, "notes": ["The spectrum is that of independent particles, without local fields or spin–orbit coupling. The free electrons' damping isn't calculated, but taken as 0.1 eV. The transitions between bands are smeared by 0.1 eV, and their lifetimes, which would smooth peaks and dips, are left out.", "A reflectance is a flat surface's at normal incidence, and the colour is that of its mirror reflection in daylight. They and ε are means over polarisations. The film is free-standing and has that mean ε, and the sunlight is AM1.5G. The sphere is far smaller than the wavelength, and a value for a range is a mean over photon energy.", "r²SCAN misplaces the f levels of La, so the transitions from or to them are unreliable.", "The lowest plasmon is taken as the first energy at which ε₁ rises through zero with an ε₂ under 2, or under 5 if that zero is sharp. The strongest peak of energy loss can lie far higher. Over 8 eV ε₁ often grazes zero, so the plasmon can be many eV wide, and another zero could have counted. Its energy hasn't been tested against measurement."], "structure": {"cell": {"a": 15.575, "b": 5.172, "c": 5.17, "beta": 96.93}, "sites": [["La", "2a", 0, 0, 0], ["La", "4i", 0.1703, 0, 0.5629], ["Mg", "2d", 0, 0.5, 0.5], ["Mg", "4i", 0.3615, 0, 0.9691], ["Ru", "4i", 0.2002, 0, 0.119]], "relaxed_in": "r²SCAN", "starting_structure": "a calculated one from the Alexandria database"}, "values": {"unscreened_plasma_energy_of_free_electrons_eV": 3.09, "least_unscreened_plasma_energy_over_polarisations_eV": 2.46, "polarisation_of_plasmon_and_onset": "in the direction in which the crystal conducts best", "lowest_plasmon_eV": 12.94, "interband_onset_eV": null, "reflectance_percent": {"450 nm": 51, "550 nm": 55, "633 nm": 54, "650 nm": 54}, "permittivity_at_633_nm": {"ε1": -1.4, "ε2": 20}, "interband_ε2": {"0.5 eV": 55, "0.75 eV": 42, "1 eV": 29, "1.25 eV": 26, "1.5 eV": 23, "2 eV": 19, "3 eV": 12, "5 eV": 5.9}, "plasmonic_quality_−ε1/ε2_at_633_nm": 0.07, "colour_CIELAB": {"L*": 79, "a*": -1, "b*": 2, "C*": 3}, "sunlight_absorbed_by_an_opaque_piece_percent": 43, "daylight_through_a_10_nm_film_percent": 25, "width_of_hyperbolic_range_eV": 0.0, "absorption_of_a_small_sphere_in_water_um2_per_um3": {"400 to 700 nm": 18, "700 to 1350 nm": 6.1}, "mean_interband_ε2_from_800_to_2500_nm": 34}, "ground_state": {"method": "r²SCAN", "program": "dft", "energy_above_hull_meV_per_atom": 45, "magnetic_order": "none"}, "notes_on_the_results": {"notes": ["The free electrons' plasma energy is 3.09 eV (3.6 perpendicular to the ab plane, 3.1 along b and 2.5 along a). The plasmon is given for light polarised in the direction in which the crystal conducts best. With the transitions between bands, the lowest plasmon lies at 12.94 eV, where that polarisation's ε₁ rises through zero and ε₂, with the free electrons' part, is 0.34.", "For light polarised in the direction in which the crystal conducts best, the ε₂ of the transitions between bands is already over 1 at 0.3 eV, the lowest energy that is looked at, so no onset is given. A clear window, in which it stays under 1 just above the plasmon, is looked for only where the plasmon lies under 5 eV.", "At 633 nm, by axis, ε is −3.4 + 22i at 28° from c, −2.3 + 24i at 21° from a and 1.4 + 13i along b. Depending on the polarisation, the reflectance runs from 45 to 59%, a contrast of 14 points.", "The absorption of a small sphere of it in water has no strong, clear peak between 0.5 and 5 eV, but rises to 85 μm² per μm³ by 5 eV. The sphere's plasmon needs ε₁ near −3.5 and a small ε₂.", "From 0.44 eV to 2.26 eV, ε₁ is negative for one polarisation and positive for another. But to count as hyperbolic it has to be larger in size than ε₂ in both, and no such range is 0.05 eV wide. Within that stretch it comes nearest at 1.08 eV, where ε is −15 + 34i at 21° from c and 10 + 32i at 14° from a."]}, "run_times": {"this_property": ["r²SCAN single point with independent-particle optics (8 atoms, 324 k-points, 153 bands, k·p interpolation between the k-points): 3.4 min on 4 vCPUs (AMD EPYC)."]}}